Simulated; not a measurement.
{"formula": "SrScPO", "space_group": "Pmc2_1", "property": "elastic stiffness", "method": {"name": "r²SCAN, from the stresses under strains of about 1% with the atoms relaxed, at 0 K", "program": "dft", "known_error": "In our tests of r²SCAN on semiconductors and insulators without moments, the bulk modulus was typically 6% from the measured one (167 crystals), and the shear modulus 4%, mostly too high (57)."}, "notes": ["The constants are the independent ones, in Voigt's notation, with x along a and y in the plane of a and b.", "The remaining notes are on the crystal's structure and ground state.", "The gap in r²SCAN is typically 20 to 30% too narrow, by our tests."], "structure": {"cell": {"a": 4.506, "b": 6.892, "c": 6.12}, "sites": [["Sr", "2a", 0, 0.2145, 0], ["Sc", "2b", 0.5, 0.3797, 0.4102], ["P", "2a", 0, 0.231, 0.5066], ["O", "2b", 0.5, 0.3726, 0.0792]], "relaxed_in": "r²SCAN", "starting_structure": "a calculated one from the Open Quantum Materials Database"}, "values": {"bulk_modulus_GPa": null, "shear_modulus_GPa": null, "young_modulus_GPa": null, "poisson_ratio": null, "elastically_stable": false, "elastic_constants_GPa": {"C11": 84.8, "C12": 60.4, "C13": 36.2, "C22": 61.0, "C23": 30.3, "C33": 133, "C44": 25.1, "C55": 25.1, "C66": -2.3}, "density_g_per_cm3": 3.14}, "ground_state": {"method": "r²SCAN", "program": "dft", "energy_above_hull_meV_per_atom": 105, "magnetic_order": "none"}, "notes_on_the_results": {"notes": ["The crystal is mechanically unstable, and has no moduli: the strain ε₆ lowers its energy."]}, "run_times": {"this_property": ["r²SCAN relaxation in a fixed cell for the elastic constants, 6 runs (8 atoms, 120 k-points): from 11 s to 14 s (both of those: 4 steps) on 16 vCPUs (AMD EPYC), summing to 74 s.", "r²SCAN relaxation in a fixed cell for the elastic constants (8 atoms, 120 k-points, 3 steps): 20 s on 4 vCPUs (Intel Xeon).", "Together these used 21 vCPU-minutes."]}}